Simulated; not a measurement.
{"formula": "PbBiO(PO4)", "space_group": "P-1", "property": "electronic permittivity and Born charges", "method": {"name": "HSE06 perturbation theory, with the ions held, on the structure from r²SCAN", "program": "dft", "known_error": "In our tests of HSE06 on 19 crystals without moments, the electronic permittivity was typically 2% from the measured one, and at worst 35% too low."}, "notes": ["The indices and the reflectance, at normal incidence, hold well below the gap and above the vibrations, and the polarisability is by Clausius and Mossotti's relation. A single permittivity is a mean over directions, and the single index and the reflectance follow from the mean electronic permittivity. The principal indices are listed lowest first, and the birefringence is their spread.", "Tensors have x along a and y in the plane of a and b, and a Born tensor is that of the atom at its site's listed position, with a row for each direction of the field. An element's sites are numbered in the structure's order.", "The structure's stability wasn't tested in HSE06.", "The values leave out spin–orbit coupling.", "The remaining notes are on the crystal's structure and ground state.", "With spin–orbit coupling a gap in r²SCAN is usually too narrow, so it needn't be nearer the real one than the gap without."], "values": {"electronic_permittivity": 3.9, "refractive_index": 1.97, "principal_refractive_indices": [1.947, 1.969, 2.006], "birefringence": 0.059, "reflectance_below_the_gap": 0.107, "electronic_polarisability_Å3_per_formula_unit": 14.3, "electronic_permittivity_tensor": [[3.92, 0.1, 0.05], [0.1, 3.92, -0.01], [0.05, -0.01, 3.84]], "born_charges_e": [{"site": "Pb", "mean": 3.33, "tensor": [[3.77, -0.18, 0.13], [-0.21, 3.05, -0.24], [0.12, -0.24, 3.17]]}, {"site": "Bi", "mean": 4.08, "tensor": [[3.86, 0.79, -0.35], [0.96, 3.9, -0.13], [-0.15, 0.1, 4.48]]}, {"site": "P", "mean": 3.95, "tensor": [[3.45, 0.43, 0.56], [-0.03, 4.47, 0.67], [-0.2, -0.2, 3.94]]}, {"site": "O1", "mean": -2.08, "tensor": [[-2.36, 0.31, 0.4], [0.41, -2.34, -0.18], [0.54, 0.06, -1.54]]}, {"site": "O2", "mean": -2.26, "tensor": [[-1.91, -0.25, -0.67], [-0.28, -2.98, -0.91], [-0.56, -0.76, -1.9]]}, {"site": "O3", "mean": -2.44, "tensor": [[-2.84, -0.25, -0.43], [-0.01, -2.54, -0.28], [-0.44, -0.46, -1.93]]}, {"site": "O4", "mean": -2.28, "tensor": [[-1.7, -0.33, -0.18], [-0.2, -1.46, 0.4], [-0.18, 0.73, -3.69]]}, {"site": "O5", "mean": -2.3, "tensor": [[-2.27, -0.52, 0.53], [-0.64, -2.11, 0.67], [0.86, 0.77, -2.53]]}]}, "structure": {"cell": {"a": 5.894, "b": 6.939, "c": 6.992, "alpha": 106.97, "beta": 108.67, "gamma": 102.01}, "sites": [["Pb", "2i", 0.1634, 0.1181, 0.3257], ["Bi", "2i", 0.3863, 0.7293, 0.9464], ["P", "2i", 0.186, 0.6581, 0.3615], ["O", "2i", 0.0211, 0.2384, 0.6394], ["O", "2i", 0.0619, 0.42, 0.2024], ["O", "2i", 0.2604, 0.9941, 0.9619], ["O", "2i", 0.3414, 0.6695, 0.5912], ["O", "2i", 0.3737, 0.781, 0.2907]], "relaxed_in": "r²SCAN", "starting_structure": "a calculated one from the Materials Project"}, "ground_state": {"method": "r²SCAN", "program": "dft", "energy_above_hull_meV_per_atom": 0, "magnetic_order": "none"}, "notes_on_the_results": {"notes": ["The remaining notes are on the crystal's structure and ground state.", "Without spin–orbit coupling, a wide gap in r²SCAN of an oxide of Bi is typically within about 10% of the measured edge of absorption."]}, "run_times": {"this_property": ["HSE06 single point (16 atoms, 18 k-points): 13 s on 16 vCPUs (AMD EPYC).", "HSE06 DFPT permittivity and Born charges with their ground state (16 atoms, 18 k-points, further k-points of its own for the field's response): 76 s on 16 vCPUs (AMD EPYC).", "Together these used 24 vCPU-minutes."]}}